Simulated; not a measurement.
{"series": "Pd on Ti's site in different crystals", "what_changes": "the host, in order of its band gap", "about": "These values are gathered from the members' own records, and the series may have further members that aren't given here. A pair of members is compared in the methods that have both. The methods disagree on it if two put it in opposite orders, each by more than any stated margin, and it's otherwise too close to tell if one is within that margin. Signs are counted likewise. A percentage is null where the mean size is within the margin. Agreement between methods doesn't show that they're right.", "quantities": [{"quantity": "the donor level, at which it stops being positive, in eV below the conduction-band bottom", "methods_and_checks": ["Each member is one guest atom in a supercell at one k-point, corrected for the cell's size, and usually by a larger cell in r²SCAN, which in narrow gaps has four. With VASP its structures were searched for in PBEsol and relaxed in r²SCAN, with rVV10 where that is named. The hybrids HSE06 and DD-RSH-CAM, in our DFT code, start mainly from those and from each other's, and r²SCAN's levels are set against HSE06's band edges, so the three aren't independent. Spin–orbit coupling is left out. Where an element has several sites, members may be on different ones. A value that isn't settled is left out, and the members' own records have further doubts. On 104 measured levels r²SCAN was 14% of the gap off on average, which passed our mark. It missed on 3d metals on a site and in Ge. On 105 measured levels HSE06 was 13% of the gap off on average, which passed our mark. It missed on 3d metals on a site, on interstitials and in Ge. On 98 measured levels DD-RSH-CAM was 16% of the gap off on average, which passed our mark. It missed on 3d metals on a site, on interstitials, in Ge, on single acceptors, on interstitial hydrogen and on 3d metals. The tests of the method as it's run here weren't blind: the calculation, and our rules for which values count, were refined after results on those cases had been seen, though nothing was fitted to them. In earlier blind tests against measurement, all three passed our mark on hydrogen and missed it on single donors, and r²SCAN passed it on 3d metals and missed it on single acceptors. A level in the gap is never negative, so the tally of signs says nothing here."], "members": [{"member": "PbTiO3 (P4mm)", "note": "None is counted, though there may be one, in each method."}, {"member": "TiO2 (P4_2/mnm)", "note": "None is counted, though there may be one, in each method."}, {"member": "BaTiO3 (P4mm)", "note": "None is counted, though there may be one, in each method. The host is probably unstable at 0 K."}, {"member": "TiO2 (I4_1/amd)", "r²SCAN": 2.77, "HSE06": 2.89, "DD-RSH-CAM": 3.24}, {"member": "BaTiO3 (R3m)", "note": "It isn't settled in HSE06 and DD-RSH-CAM. It has no larger supercell.", "r²SCAN": 3.27}, {"member": "Pb2ZrTiO6 (R3m)", "note": "None was found in r²SCAN. None is counted, though there may be one, in HSE06 and DD-RSH-CAM."}]}, {"quantity": "the acceptor level, at which it turns negative, in eV above the valence-band top", "methods_and_checks": ["Each member is one guest atom in a supercell at one k-point, corrected for the cell's size, and usually by a larger cell in r²SCAN, which in narrow gaps has four. With VASP its structures were searched for in PBEsol and relaxed in r²SCAN, with rVV10 where that is named. The hybrids HSE06 and DD-RSH-CAM, in our DFT code, start mainly from those and from each other's, and r²SCAN's levels are set against HSE06's band edges, so the three aren't independent. Spin–orbit coupling is left out. Where an element has several sites, members may be on different ones. A value that isn't settled is left out, and the members' own records have further doubts. On 104 measured levels r²SCAN was 14% of the gap off on average, which passed our mark. It missed on 3d metals on a site and in Ge. On 105 measured levels HSE06 was 13% of the gap off on average, which passed our mark. It missed on 3d metals on a site, on interstitials and in Ge. On 98 measured levels DD-RSH-CAM was 16% of the gap off on average, which passed our mark. It missed on 3d metals on a site, on interstitials, in Ge, on single acceptors, on interstitial hydrogen and on 3d metals. The tests of the method as it's run here weren't blind: the calculation, and our rules for which values count, were refined after results on those cases had been seen, though nothing was fitted to them. In earlier blind tests against measurement, all three passed our mark on hydrogen and missed it on single donors, and r²SCAN passed it on 3d metals and missed it on single acceptors. A level in the gap is never negative, so the tally of signs says nothing here."], "members": [{"member": "PbTiO3 (P4mm)", "r²SCAN": 1.07, "HSE06": 0.89, "DD-RSH-CAM": 0.89}, {"member": "TiO2 (P4_2/mnm)", "r²SCAN": 2.01, "HSE06": 1.91, "DD-RSH-CAM": 2.01}, {"member": "BaTiO3 (P4mm)", "note": "It is (0/−2) in DD-RSH-CAM. The host is probably unstable at 0 K.", "r²SCAN": 1.79, "HSE06": 1.55, "DD-RSH-CAM": 1.74}, {"member": "TiO2 (I4_1/amd)", "r²SCAN": 2.58, "HSE06": 2.44, "DD-RSH-CAM": 2.65}, {"member": "BaTiO3 (R3m)", "note": "It is (0/−2) in HSE06 and DD-RSH-CAM. It has no larger supercell.", "r²SCAN": 2.08, "HSE06": 1.86, "DD-RSH-CAM": 2.02}, {"member": "Pb2ZrTiO6 (R3m)", "note": "It is (0/−2) in DD-RSH-CAM.", "r²SCAN": 2.02, "HSE06": 1.76, "DD-RSH-CAM": 1.67}], "agreement": {"margin": 0.05, "all methods": {"on_each_member's_sign": {"agree": 6, "disagree": 0}, "on_each_pair's_order": {"agree": 12, "disagree": 1, "too_close_to_tell": 2}}, "HSE06 against r²SCAN": {"on_each_member's_sign": {"agree": 6, "disagree": 0}, "on_each_pair's_order": {"agree": 13, "disagree": 0, "too_close_to_tell": 2}, "mean_difference": -0.19, "mean_absolute_difference_as_percent_of_the_mean_size": 9.9, "mean_absolute_difference_in_changes_between_members_as_percent_of_their_mean_size": 13.5}, "DD-RSH-CAM against r²SCAN": {"on_each_member's_sign": {"agree": 6, "disagree": 0}, "on_each_pair's_order": {"agree": 12, "disagree": 1, "too_close_to_tell": 2}, "mean_difference": -0.095, "mean_absolute_difference_as_percent_of_the_mean_size": 6.1, "mean_absolute_difference_in_changes_between_members_as_percent_of_their_mean_size": 31.4}}}, {"quantity": "formation energy from the elements at 0 K, with the Fermi level in mid-gap, in eV", "methods_and_checks": ["The guest comes from its element at 0 K, and any atom that it replaces returns to its own, so no compound limits their chemical potentials. The Fermi level is in the middle of HSE06's gap, and each method has its own lowest charge there. The elements have r²SCAN's structures and magnetic orders in each method, but for weak moments and moves worth under 0.05 eV, and any change that r²SCAN found in a larger supercell is added in each. Unless it's noted otherwise, the r²SCAN and rev-vdW-DF2 values are VASP's, shifted by our DFT code's difference from it on single points in r²SCAN. The HSE06 value comes from the same code and supercells as its levels, with no dispersion forces. The rev-vdW-DF2 value comes from single points in VASP on r²SCAN's structures and spins, at each charge within 0.5 eV of the lowest in r²SCAN. HSE06's and rev-vdW-DF2's formation energies haven't been checked against measurements."], "members": [{"member": "PbTiO3 (P4mm)", "note": "HSE06's value rests on elemental Pd and Ti, and a hybrid is poorly suited to a metal with partly filled d bands.", "r²SCAN": 9.02, "HSE06": 8.85, "rev-vdW-DF2": 8.63}, {"member": "TiO2 (P4_2/mnm)", "note": "HSE06's value rests on elemental Pd and Ti, and a hybrid is poorly suited to a metal with partly filled d bands.", "r²SCAN": 8.76, "HSE06": 8.91, "rev-vdW-DF2": 8.41}, {"member": "BaTiO3 (P4mm)", "note": "The charge in mid-gap is 0 in r²SCAN, −1 in HSE06, 0 in rev-vdW-DF2. HSE06's value rests on elemental Pd and Ti, and a hybrid is poorly suited to a metal with partly filled d bands. The host is probably unstable at 0 K.", "r²SCAN": 9.06, "HSE06": 9.17, "rev-vdW-DF2": 8.72}, {"member": "TiO2 (I4_1/amd)", "note": "HSE06's value rests on elemental Pd and Ti, and a hybrid is poorly suited to a metal with partly filled d bands.", "r²SCAN": 9.65, "HSE06": 9.8, "rev-vdW-DF2": 9.28}, {"member": "BaTiO3 (R3m)", "note": "The charge in mid-gap is 0 in r²SCAN, −2 in HSE06, 0 in rev-vdW-DF2. HSE06's value rests on elemental Pd and Ti, and a hybrid is poorly suited to a metal with partly filled d bands. It has no larger supercell.", "r²SCAN": 9.1, "HSE06": 8.96, "rev-vdW-DF2": 8.74}, {"member": "Pb2ZrTiO6 (R3m)", "note": "The charge in mid-gap is 0 in r²SCAN, −2 in HSE06, 0 in rev-vdW-DF2. HSE06's value rests on elemental Pd and Ti, and a hybrid is poorly suited to a metal with partly filled d bands.", "r²SCAN": 9.0, "HSE06": 8.93, "rev-vdW-DF2": 8.53}], "agreement": {"margin": 0.1, "all methods": {"on_each_member's_sign": {"agree": 6, "disagree": 0}, "on_each_pair's_order": {"agree": 6, "disagree": 0, "too_close_to_tell": 9}}, "HSE06 against r²SCAN": {"on_each_member's_sign": {"agree": 6, "disagree": 0}, "on_each_pair's_order": {"agree": 6, "disagree": 0, "too_close_to_tell": 9}, "mean_difference": 0.005, "mean_absolute_difference_as_percent_of_the_mean_size": 1.4, "mean_absolute_difference_in_changes_between_members_as_percent_of_their_mean_size": 55.3}, "rev-vdW-DF2 against r²SCAN": {"on_each_member's_sign": {"agree": 6, "disagree": 0}, "on_each_pair's_order": {"agree": 9, "disagree": 0, "too_close_to_tell": 6}, "mean_difference": -0.38, "mean_absolute_difference_as_percent_of_the_mean_size": 4.2, "mean_absolute_difference_in_changes_between_members_as_percent_of_their_mean_size": 16.3}}}]}